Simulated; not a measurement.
{"formula": "Sb2S3", "space_group": "Pnma", "property": "orbital make-up of the electronic states", "method": {"name": "r²SCAN+rVV10, with Löwdin's projections of the states", "program": "our DFT code", "known_error": "In our tests on 61 crystals, our DFT code and VASP agreed within 0.05 eV on a centre and 1 point on a share nine times in ten, but another choice of orbitals often changes a share by 10 to 60% of itself, and typically moves a centre by 0.1 eV, or by 0.3 for an early metal's d and 0.7 for a metal's p."}, "notes": ["Our DFT code projects the states on free atoms' orbitals, made orthogonal by Löwdin's method, and our own script averages over energy, so counts and shares are approximate.", "A shell's centre is the mean energy of the middle 80% of its filled states, over all its element's atoms, and its marks are the means around their 10% and 90% points. Its count includes its share of the bonds, so a formally empty shell has one too.", "Energies are from the valence-band top, and states are counted down to −17 eV. A shell may have gaps between its marks, so its centre is a mean and needn't be a level. Weight in a distant band can pull a mark far out, and the centre too.", "The shares of the highest filled and the lowest empty state are means over any states that are degenerate with them. Those within 0.3 eV can differ, since a flatter band nearby can outweigh that state.", "The rest of the states lies in shells that aren't named, such as most elements' outer s, or in no orbital, as between the atoms.", "These states are calculated without spin–orbit coupling, which would split Sb 5p.", "The remaining notes are on the crystal's structure and ground state.", "The gap in r²SCAN+rVV10 is typically 20 to 30% too narrow, by our tests."], "caution": "The crystal's structure or ground state is in some doubt; see the notes after the results.", "values": {"filled_shells": {"Sb 5s": {"electrons_per_atom": 1.9, "centre_eV": -8.08, "lower_mark_eV": -13.4, "upper_mark_eV": -1.1}, "Sb 5p": {"electrons_per_atom": 2.4, "centre_eV": null, "lower_mark_eV": null, "upper_mark_eV": -1.5}, "S 3p": {"electrons_per_atom": 4.6, "centre_eV": -2.64, "lower_mark_eV": -6.1, "upper_mark_eV": -0.6}}, "shares_within_0.3_eV_of_the_valence_band_top_percent": {"S 3p": 73, "Sb 5s": 16, "Sb 5p": 8, "the rest": 3}, "shares_within_0.3_eV_of_the_conduction_band_bottom_percent": {"Sb 5p": 61, "S 3p": 17, "Sb 5s": 3, "the rest": 19}, "shares_of_the_highest_filled_state_percent": {"S 3p": 70, "Sb 5s": 24, "Sb 5p": 3, "the rest": 3}, "shares_of_the_lowest_empty_state_percent": {"Sb 5p": 60, "S 3p": 15, "Sb 5s": 4, "the rest": 21}}, "structure": {"cell": {"a": 11.479, "b": 3.842, "c": 11.214}, "sites": [["Sb", "4c", 0.0289, 0.25, 0.1732], ["Sb", "4c", 0.3526, 0.25, 0.965], ["S", "4c", 0.0496, 0.25, 0.6223], ["S", "4c", 0.2046, 0.25, 0.3091], ["S", "4c", 0.376, 0.25, 0.5608]], "relaxed_in": "r²SCAN+rVV10", "starting_structure": "a measured one from the Crystallography Open Database"}, "ground_state": {"method": "r²SCAN+rVV10", "program": "our DFT code", "energy_above_hull_meV_per_atom": 0, "magnetic_order": "none"}, "notes_on_the_results": {"notes": ["Part of Sb 5p lies far down, among the s bands, which pull its lower mark down to −12.4 eV, and can pull its centre too, which comes out at −4.43 eV, so neither is given as a value.", "The remaining notes are on the crystal's structure and ground state.", "Only estimates put some other structures of this formula higher, so one may still be lower. They rest partly on a stored DFT result in ABINIT's r²SCAN, shifted by a fit to the scale of our DFT code's r²SCAN+rVV10, and partly on a structure that a learned potential relaxed, and DFT didn't."]}, "run_times": {"this_property": ["Our DFT code, r²SCAN+rVV10 single point with density of states (20 atoms, 63 k-points, 375-point k-mesh for the density of states): 63 s on 16 vCPUs (Intel Xeon)."]}}